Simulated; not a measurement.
{"formula": "Ni4GaB", "space_group": "Immm", "property": "orbital make-up of the electronic states", "method": {"name": "r²SCAN, with Löwdin's projections of the states", "program": "our DFT code", "known_error": "In our tests on 61 crystals, our DFT code and VASP agreed within 0.05 eV on a centre and 1 point on a share nine times in ten, but another choice of orbitals often changes a share by 10 to 60% of itself, and typically moves a centre by 0.1 eV, or by 0.3 for an early metal's d and 0.7 for a metal's p."}, "notes": ["Our DFT code projects the states on free atoms' orbitals, made orthogonal by Löwdin's method, and our own script averages over energy, so counts and shares are approximate.", "A shell's centre is the mean energy of the middle 80% of its filled states, over all its element's atoms, and its marks are the means around their 10% and 90% points. Its count includes its share of the bonds, so a formally empty shell has one too.", "Energies are from the Fermi level, and states are counted down to −12 eV, or −17 for Ga 4s, Ga 4p and B 2p. A shell may have gaps between its marks, so its centre is a mean and needn't be a level. Weight in a distant band can pull a mark far out, and the centre too.", "Densities of states are of both spins, and are converged to about 5%, except beside narrow peaks and in dips. Those at the Fermi level are averaged over about 0.1 eV, so beside a steep edge they take in its tail.", "The rest of the states lies in shells that aren't named, such as most elements' outer s, or in no orbital, as between the atoms. Most metals' empty p shells aren't projected on, so their neighbours' counts and shares take in part of that weight."], "structure": {"cell": {"a": 4.265, "b": 5.152, "c": 11.176}, "sites": [["Ni", "4g", 0, 0.2789, 0], ["Ni", "4i", 0, 0, 0.1795], ["Ni", "8l", 0, 0.2429, 0.3797], ["Ga", "4j", 0.5, 0, 0.3054], ["B", "4e", 0.3002, 0, 0]], "relaxed_in": "r²SCAN", "starting_structure": "a calculated one from the Alexandria database"}, "values": {"filled_shells": {"Ni 3d": {"electrons_per_atom": 8.8, "centre_eV": -2.07, "lower_mark_eV": -4.2, "upper_mark_eV": -0.7}, "Ga 4s": {"electrons_per_atom": 1.3, "centre_eV": -7.62, "lower_mark_eV": -9.5, "upper_mark_eV": -4.1}, "Ga 4p": {"electrons_per_atom": 2.6, "centre_eV": -3.97, "lower_mark_eV": -7.3, "upper_mark_eV": -1.5}, "B 2p": {"electrons_per_atom": 2.8, "centre_eV": -5.53, "lower_mark_eV": -9.2, "upper_mark_eV": -2.0}}, "states_at_the_fermi_level_per_eV_per_atom": 0.58, "mean_states_per_eV_per_atom_in_ranges_from_the_fermi_level": {"−1.5 to 0 eV": 1.59, "−0.3 to 0 eV": 0.59, "0 to 0.3 eV": 0.52, "0 to 1.5 eV": 0.36}, "shares_at_the_fermi_level_percent": {"Ni 3d": 76, "Ga 4p": 9, "B 2p": 7, "Ga 4s": 1, "the rest": 7}, "states_at_the_fermi_level_per_eV_per_atom_of_its_element": {"Ni 3d": 0.66, "Ga 4s": 0.035, "Ga 4p": 0.3, "B 2p": 0.23}}, "ground_state": {"method": "r²SCAN", "program": "our DFT code", "energy_above_hull_meV_per_atom": 60, "magnetic_order": "none"}, "notes_on_the_results": {"notes": ["Within 1.5 eV of the Fermi level the density of states, per eV and atom and averaged over about 0.1 eV, is highest (2.65) at −1.05 eV. It stays above half of that from −2.12 to −0.73 eV, which reaches beyond those 1.5 eV. Within 1.5 eV of the Fermi level it is lowest (0.25) at the upper end of that range."]}, "run_times": {"this_property": ["Our DFT code, r²SCAN single point with density of states (12 atoms, 9×9×9 k-mesh, 17×17×17 k-mesh for the density of states): 95 s on 16 vCPUs (Intel Xeon)."]}}